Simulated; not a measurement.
{"formula": "Rb2Li2CaBr6", "space_group": "C2/m", "property": "spin–orbit splittings at the band edges", "method": {"name": "r²SCAN with spin–orbit coupling", "program": "dft", "known_error": "In our tests on 11 semiconductors with no atom heavier than tellurium, r²SCAN's split-off energies were typically 5% under the measured ones (in Carrier and Wei, arXiv:cond-mat/0403409), while its gaps are usually too narrow, and its spin splittings have had only one test against measurement (Sakano et al., arXiv:1205.3005)."}, "notes": ["The bands, and so the gap, were made self-consistent with spin–orbit coupling, with no atom moved.", "The crystal has an inversion, which with time reversal keeps every level twofold, so no band's spins are split.", "Coordinates of k are in the reciprocal axes of the conventional cell.", "The remaining notes are on the crystal's structure and ground state.", "The gap of a halide in r²SCAN+rVV10 is typically 25 to 35% too narrow, by our tests."], "structure": {"cell": {"a": 13.336, "b": 7.774, "c": 7.962, "beta": 117.51}, "sites": [["Rb", "4i", 0.2183, 0, 0.6799], ["Li", "4i", 0.4375, 0, 0.25], ["Ca", "2a", 0, 0, 0], ["Br", "4i", 0.2379, 0, 0.1209], ["Br", "8j", 0.051, 0.2485, 0.2971]], "relaxed_in": "r²SCAN+rVV10", "starting_structure": "a calculated one from the Alexandria database"}, "values": {"r²SCAN_gap_without_the_coupling_eV": 4.93, "r²SCAN_gap_with_the_coupling_eV": 4.9, "valence_top_at": "near k = (0.5, 0, −0.04)", "conduction_bottom_at": "Γ", "valence_spin_splitting_meV": 0, "valence_spin_splitting_coefficient_α_eV_Å": 0, "conduction_spin_splitting_meV": 0, "conduction_spin_splitting_coefficient_α_eV_Å": 0}, "ground_state": {"method": "r²SCAN+rVV10", "program": "dft", "energy_above_hull_meV_per_atom": 71, "magnetic_order": "none"}, "notes_on_the_results": {"notes": ["Without the coupling, neither edge is a threefold level that lies clear of the other bands, so no split-off energy is given."]}, "run_times": {"this_property": ["r²SCAN single point, 2 runs (11 atoms): 7 s (3×3×3 k-mesh) and 17 s (5×5×5 k-mesh) on 4 vCPUs (Intel Xeon).", "r²SCAN single point with band energies (11 atoms, 3×3×3 k-mesh, bands at 81 k-points): 21 s on 16 vCPUs (Intel Xeon).", "r²SCAN single point with band energies (11 atoms, 3×3×3 k-mesh, bands at 20 k-points): 13 s on 4 vCPUs (Intel Xeon).", "r²SCAN+SOC single point with band energies (11 atoms, 3×3×3 k-mesh, with a search for the band edges over many further k-points): 12 s on 16 vCPUs (Intel Xeon).", "Together these used 11 vCPU-minutes."]}}